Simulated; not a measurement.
{"formula": "YPtAl4", "space_group": "Cmcm", "property": "optical response and colour of a metal", "method": {"name": "r²SCAN", "program": "dft", "known_error": "In our tests on 21 metals, its reflectance near 633 nm missed the measured one by 4 percentage points in the median, but by 19 to 28 in copper, TiN and AuAl₂, and in an earlier test by 38 in VN."}, "notes": ["The spectrum is that of independent particles, without local fields or spin–orbit coupling. The free electrons' damping isn't calculated, but taken as 0.1 eV. The transitions between bands are smeared by 0.1 eV, and their lifetimes, which would smooth peaks and dips, are left out.", "A reflectance is a flat surface's at normal incidence, and the colour is that of its mirror reflection in daylight. They and ε are means over polarisations. The film is free-standing and has that mean ε, and the sunlight is AM1.5G. The sphere is far smaller than the wavelength, and a value for a range is a mean over photon energy.", "The lowest plasmon is taken as the first energy at which ε₁ rises through zero with an ε₂ under 2, or under 5 if that zero is sharp. The strongest peak of energy loss can lie far higher. Over 8 eV ε₁ often grazes zero, so the plasmon can be many eV wide, and another zero could have counted. Its energy hasn't been tested against measurement."], "structure": {"cell": {"a": 4.174, "b": 15.565, "c": 6.773}, "sites": [["Y", "4c", 0, 0.3807, 0.25], ["Pt", "4c", 0, 0.7249, 0.25], ["Al", "4a", 0, 0, 0], ["Al", "4c", 0, 0.569, 0.25], ["Al", "8f", 0, 0.1836, 0.0525]], "relaxed_in": "r²SCAN", "starting_structure": "a calculated one from the Alexandria database"}, "values": {"unscreened_plasma_energy_of_free_electrons_eV": 4.49, "least_unscreened_plasma_energy_over_polarisations_eV": 2.83, "polarisation_of_plasmon_and_onset": "along a", "lowest_plasmon_eV": 15.95, "interband_onset_eV": null, "reflectance_percent": {"450 nm": 58, "550 nm": 56, "633 nm": 60, "650 nm": 61}, "permittivity_at_633_nm": {"ε1": -3.1, "ε2": 24}, "interband_ε2": {"0.5 eV": 50, "0.75 eV": 37, "1 eV": 30, "1.25 eV": 31, "1.5 eV": 30, "2 eV": 23, "3 eV": 18, "5 eV": 7.6}, "plasmonic_quality_−ε1/ε2_at_633_nm": 0.13, "colour_CIELAB": {"L*": 80, "a*": 2, "b*": 0, "C*": 2}, "sunlight_absorbed_by_an_opaque_piece_percent": 39, "daylight_through_a_10_nm_film_percent": 20, "width_of_hyperbolic_range_eV": 0.0, "absorption_of_a_small_sphere_in_water_um2_per_um3": {"400 to 700 nm": 13, "700 to 1350 nm": 4.5}, "mean_interband_ε2_from_800_to_2500_nm": 34}, "ground_state": {"method": "r²SCAN", "program": "dft", "energy_above_hull_meV_per_atom": 60, "magnetic_order": "none"}, "notes_on_the_results": {"notes": ["The free electrons' plasma energy is 4.49 eV (5.2 along a, 2.8 along b and 5.1 along c). The plasmon is given for light polarised along a, where the crystal conducts best. That polarisation's ε₁ first rises through zero at 1.21 eV, but with an ε₂ of 29 that is too damped to count as a plasmon. The lowest zero that is sharp, or has little loss, is the plasmon at 15.95 eV.", "For light polarised along a, the ε₂ of the transitions between bands is already over 1 at 0.3 eV, the lowest energy that is looked at, so no onset is given. A clear window, in which it stays under 1 just above the plasmon, is looked for only where the plasmon lies under 5 eV.", "At 633 nm, by axis, ε is −7.0 + 24i along a, 3.6 + 26i along b and −6.0 + 22i along c. Depending on the polarisation, it reflects 62% along a, 56% along b and 61% along c, a contrast of 7 points by the unrounded values.", "The absorption of a small sphere of it in water has no strong, clear peak between 0.5 and 5 eV, but rises to 71 μm² per μm³ by 5 eV. The sphere's plasmon needs ε₁ near −3.5 and a small ε₂.", "From 0.42 eV to 2.63 eV, ε₁ is negative for one polarisation and positive for another. But to count as hyperbolic it has to be larger in size than ε₂ in both, and no such range is 0.05 eV wide. Within that stretch it comes nearest at 0.81 eV, where ε is −29 + 36i along a, 16 + 40i along b and −28 + 39i along c."]}, "run_times": {"this_property": ["r²SCAN single point with independent-particle optics (12 atoms, 360 k-points, 180-point k-mesh for the optics, 127 bands, k·p interpolation between the k-points): 1.7 min on 4 vCPUs (AMD EPYC)."]}}